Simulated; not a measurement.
{"series": "Loss of NHMe2 from Al(NHMe2)Z3 as a neutral molecule, in the gas", "what_changes": "the ligand Z, which stays", "about": "These values are gathered from the members' own records, and the series may have further members that aren't given here. A pair of members is compared in the methods that have both. The methods disagree on it if two put it in opposite orders, each by more than any stated margin, and it's otherwise too close to tell if one is within that margin. Signs are counted likewise. A percentage is null where the mean size is within the margin. Agreement between methods doesn't show that they're right.", "quantities": [{"quantity": "the reaction's enthalpy at 298 K, in kJ/mol", "methods_and_checks": ["Single points, in Gaussian bases, on PBE0-D3(BJ) structures, with shared vibrational and spin–orbit terms. CCSD(T) is in a triple-zeta basis, with MP2's correction to quadruple zeta. A member may never have been made. The check that follows covers only the members that are marked as within it. On 25 measured binding enthalpies of neutral ligands (mostly CO on transition metals, and amines and ethers on group 13), ωB97M-V is off by a mean of 13 kJ/mol (12%), and misses the marks that were set beforehand."], "members": [{"member": "AlH3(NHMe2) (Z = H)", "note": "It's within the check.", "ωB97M-V": 134.3, "PBE0-D3(BJ)": 136.6, "r²SCAN-D4": 139.4, "ωB97M(2)": 135.1, "CCSD(T)": 136.2}, {"member": "AlMe3(NHMe2) (Z = Me)", "note": "It's within the check.", "ωB97M-V": 115.8, "PBE0-D3(BJ)": 114.8, "r²SCAN-D4": 117.0, "ωB97M(2)": 116.5, "CCSD(T)": 119.9}, {"member": "AlEt3(NHMe2) (Z = Et)", "note": "It's within the check.", "ωB97M-V": 118.4, "PBE0-D3(BJ)": 116.4, "r²SCAN-D4": 117.6, "ωB97M(2)": 117.8, "CCSD(T)": 121.7}, {"member": "AlF3(NHMe2) (Z = F)", "note": "It's within the check.", "ωB97M-V": 187.5, "PBE0-D3(BJ)": 186.8, "r²SCAN-D4": 190.8, "ωB97M(2)": 188.0, "CCSD(T)": 187.6}, {"member": "AlCl3(NHMe2) (Z = Cl)", "note": "It's within the check.", "ωB97M-V": 181.5, "PBE0-D3(BJ)": 181.3, "r²SCAN-D4": 180.1, "ωB97M(2)": 183.2, "CCSD(T)": 182.3}, {"member": "AlBr3(NHMe2) (Z = Br)", "note": "It's within the check.", "ωB97M-V": 177.3, "PBE0-D3(BJ)": 176.4, "r²SCAN-D4": 173.3, "ωB97M(2)": 179.0, "CCSD(T)": 180.9}], "agreement": {"margin": 4.0, "all methods": {"on_each_member's_sign": {"agree": 6, "disagree": 0}, "on_each_pair's_order": {"agree": 13, "disagree": 0, "too_close_to_tell": 2}}, "PBE0-D3(BJ) against ωB97M-V": {"on_each_member's_sign": {"agree": 6, "disagree": 0}, "on_each_pair's_order": {"agree": 14, "disagree": 0, "too_close_to_tell": 1}, "mean_difference": -0.417, "mean_absolute_difference_as_percent_of_the_mean_size": 0.8, "mean_absolute_difference_in_changes_between_members_as_percent_of_their_mean_size": 4.1}, "r²SCAN-D4 against ωB97M-V": {"on_each_member's_sign": {"agree": 6, "disagree": 0}, "on_each_pair's_order": {"agree": 14, "disagree": 0, "too_close_to_tell": 1}, "mean_difference": 0.567, "mean_absolute_difference_as_percent_of_the_mean_size": 1.7, "mean_absolute_difference_in_changes_between_members_as_percent_of_their_mean_size": 10.4}, "ωB97M(2) against ωB97M-V": {"on_each_member's_sign": {"agree": 6, "disagree": 0}, "on_each_pair's_order": {"agree": 14, "disagree": 0, "too_close_to_tell": 1}, "mean_difference": 0.8, "mean_absolute_difference_as_percent_of_the_mean_size": 0.7, "mean_absolute_difference_in_changes_between_members_as_percent_of_their_mean_size": 2.6}, "CCSD(T) against ωB97M-V": {"on_each_member's_sign": {"agree": 6, "disagree": 0}, "on_each_pair's_order": {"agree": 13, "disagree": 0, "too_close_to_tell": 2}, "mean_difference": 2.3, "mean_absolute_difference_as_percent_of_the_mean_size": 1.5, "mean_absolute_difference_in_changes_between_members_as_percent_of_their_mean_size": 5.0}}}, {"quantity": "the length of the bond that breaks, in Å", "methods_and_checks": ["Relaxed in PBE0-D3(BJ), in the DFT code. On 33 measured gas-phase bond lengths, PBE0-D3(BJ) is off by a mean of 0.009 Å (0.5%), and passes the marks that were set beforehand."], "members": [{"member": "AlH3(NHMe2) (Z = H)", "PBE0-D3(BJ)": 2.043}, {"member": "AlMe3(NHMe2) (Z = Me)", "PBE0-D3(BJ)": 2.073}, {"member": "AlEt3(NHMe2) (Z = Et)", "PBE0-D3(BJ)": 2.07}, {"member": "AlF3(NHMe2) (Z = F)", "PBE0-D3(BJ)": 1.98}, {"member": "AlCl3(NHMe2) (Z = Cl)", "PBE0-D3(BJ)": 1.992}, {"member": "AlBr3(NHMe2) (Z = Br)", "PBE0-D3(BJ)": 1.998}]}]}